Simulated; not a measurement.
{"formula": "NdSmO2Cl2", "space_group": "P4mm", "property": "effective masses", "method": {"name": "r²SCAN without spin–orbit coupling or phonons, as the bare bands' conductivity masses, averaged over each edge's carriers at 300 K", "program": "Our DFT code and BoltzTraP2 26.3.1", "known_error": "We have no test with 4f electrons in the core, and in our tests against HSE06 with spin–orbit coupling, r²SCAN's mean masses were 8% off for the electrons of 12 semiconductors and 13% off for the holes of nine, which were mostly too light."}, "notes": ["A carrier's mass is the harmonic mean over directions.", "The distance to the next band is the least at one k-point, among the states within 0.1 eV of the edge.", "Real 4f levels, which are left out, can lie within the gap, and then take the place of a band edge.", "The remaining notes are on the crystal's structure and ground state.", "Nd and Sm are calculated as trivalent, with their 4f electrons held in the core, so those moments and levels are left out. Their PAW files are pslibrary's, regenerated with an added f projector that was set by agreement with VASP.", "Sm's empty 4f level may really lie below the conduction band, and narrow the gap.", "The gap in r²SCAN is usually too narrow, unless a real 4f level lies inside it."], "values": {"electron_mass_mₑ": 0.52, "electron_masses_by_direction_mₑ": {"in the ab plane": 0.46, "along c": 0.71}, "electron_density_of_states_mass_mₑ": 0.53, "effective_density_of_conduction_states_at_300_K_per_cm3": 9.6e+18, "conduction_bottom_at": "Γ", "distance_to_the_next_conduction_band_eV": 0.4, "hole_mass_mₑ": 2.2, "hole_masses_by_direction_mₑ": {"in the ab plane": 1.7, "along c": 6.6}, "hole_density_of_states_mass_mₑ": 10, "effective_density_of_valence_states_at_300_K_per_cm3": 8.2e+20, "valence_top_at": "Γ", "distance_to_the_next_valence_band_eV": 0.0}, "structure": {"cell": {"a": 4.018, "c": 6.775}, "sites": [["Nd", "1a", 0, 0, 0], ["Sm", "1b", 0.5, 0.5, 0.3457], ["O", "2c", 0.5, 0, 0.1775], ["Cl", "1a", 0, 0, 0.5451], ["Cl", "1b", 0.5, 0.5, 0.8019]], "relaxed_in": "r²SCAN", "starting_structure": "a calculated one from the Open Quantum Materials Database"}, "ground_state": {"method": "r²SCAN", "program": "our DFT code", "energy_above_hull_meV_per_atom": 2, "magnetic_order_without_4f_moments": "none"}, "notes_on_the_results": {"notes": ["Two bands meet at the valence top, to within 5 meV."]}, "run_times": {"this_property": ["Our DFT code, r²SCAN single point with band energies, 7 runs (6 atoms, 96 k-points): from 6 s (bands at 1 k-point) to 24 s (bands at 272 k-points) on 4 vCPUs (Intel Xeon), summing to 1.7 min.", "BoltzTraP2, band interpolation and Boltzmann transport (6 atoms, 5 bands, 678 irreducible k-points): 38 s on 4 vCPUs (AMD EPYC).", "Together these used 9.4 vCPU-minutes."]}}